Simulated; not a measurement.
{"series": "on hydroxylated hexagonal La₂O₃(0001), with 10.0 OH per nm²: M(NMe₂)₄ binds at O–H and loses NMe₂ as HNMe₂", "what_changes": "the central atom M", "about": "These values are gathered from the members' own records, and the series may have further members that aren't given here. A pair of members is compared in the methods that have both. The methods disagree on it if two put it in opposite orders, each by more than any stated margin, and it's otherwise too close to tell if one is within that margin. Signs are counted likewise. A percentage is null where the mean size is within the margin. Agreement between methods doesn't show that they're right.", "quantities": [{"quantity": "the barrier from the lowest earlier minimum on the surface to the saddle, in eV", "methods_and_checks": ["Plane-wave PAW DFT on slabs in the DFT code, with no zero-point terms. A learned potential proposed the structures, r²SCAN+rVV10 converged them, and any other method is a single point on those. This sort of step missed our check against measurements. Against 4 measured apparent activation energies, of silanes with silica's OH and of water with Al–CH₃, with zero-point terms added, r²SCAN+rVV10 was off by 0.27 eV on average (31% of their mean size), and too low in 2. On the same structures the error was 0.26 eV (30%) in HSE06-D3(BJ), 0.28 eV (33%) in rev-vdW-DF2, 0.48 eV (56%) in RPBE. Of 5 differences over 0.3 eV between those cases, r²SCAN+rVV10 had the right sign in 3, and was off by 0.45 eV (55%) on average. One reference was measured in supercritical CO₂, and one is our slope through two measured rates. No barrier of a metal precursor, or on a nitride, was checked. As a rough test of energies, one molecule's ligand exchanges in r²SCAN+rVV10 released this share of a whole cycle's measured heat, which includes the film's condensation: 72% for Al₂O₃. RPBE has no dispersion term, so can put a state that dispersion binds, as it does a large adsorbed molecule, far too high. The methods' agreement is therefore also counted without it."], "members": [{"member": "Hf", "note": "Its own record lists a doubt. Its largest rise ends at a product far above its lowest.", "r²SCAN+rVV10": 0.05, "HSE06-D3(BJ)": 0.08, "rev-vdW-DF2": 0.01, "RPBE": -0.02, "ωB97M-V": 0.14}, {"member": "Ti", "r²SCAN+rVV10": 0.27, "HSE06-D3(BJ)": 0.28, "rev-vdW-DF2": 0.27, "RPBE": 0.55, "ωB97M-V": 0.34}, {"member": "Zr", "note": "Its own record lists a doubt. Its largest rise ends at a product far above its lowest.", "r²SCAN+rVV10": 0.07, "HSE06-D3(BJ)": 0.08, "rev-vdW-DF2": 0.02, "RPBE": -0.04, "ωB97M-V": 0.15}], "agreement": {"margin": 0.03, "all methods but RPBE": {"on_each_member's_sign": {"agree": 1, "disagree": 0, "too_close_to_tell": 2}, "on_each_pair's_order": {"agree": 2, "disagree": 0, "too_close_to_tell": 1}}, "all methods": {"on_each_member's_sign": {"agree": 1, "disagree": 1, "too_close_to_tell": 1}, "on_each_pair's_order": {"agree": 2, "disagree": 0, "too_close_to_tell": 1}}, "HSE06-D3(BJ) against r²SCAN+rVV10": {"on_each_member's_sign": {"agree": 3, "disagree": 0}, "on_each_pair's_order": {"agree": 2, "disagree": 0, "too_close_to_tell": 1}, "mean_difference": 0.0167, "mean_absolute_difference_as_percent_of_the_mean_size": 12.8, "mean_absolute_difference_in_changes_between_members_as_percent_of_their_mean_size": 9.1}, "rev-vdW-DF2 against r²SCAN+rVV10": {"on_each_member's_sign": {"agree": 1, "disagree": 0, "too_close_to_tell": 2}, "on_each_pair's_order": {"agree": 2, "disagree": 0, "too_close_to_tell": 1}, "mean_difference": -0.03, "mean_absolute_difference_as_percent_of_the_mean_size": 23.1, "mean_absolute_difference_in_changes_between_members_as_percent_of_their_mean_size": 22.7}, "ωB97M-V against r²SCAN+rVV10": {"on_each_member's_sign": {"agree": 3, "disagree": 0}, "on_each_pair's_order": {"agree": 2, "disagree": 0, "too_close_to_tell": 1}, "mean_difference": 0.08, "mean_absolute_difference_as_percent_of_the_mean_size": 61.5, "mean_absolute_difference_in_changes_between_members_as_percent_of_their_mean_size": 9.1}, "RPBE against r²SCAN+rVV10": {"on_each_member's_sign": {"agree": 1, "disagree": 1, "too_close_to_tell": 1}, "on_each_pair's_order": {"agree": 2, "disagree": 0, "too_close_to_tell": 1}, "mean_difference": 0.0333, "mean_absolute_difference_as_percent_of_the_mean_size": 117.9, "mean_absolute_difference_in_changes_between_members_as_percent_of_their_mean_size": 177.3}}}, {"quantity": "the largest rise on the whole way from the reactants to the products, any desorption included, in eV", "methods_and_checks": ["Plane-wave PAW DFT on slabs in the DFT code, with no zero-point terms. A learned potential proposed the structures, r²SCAN+rVV10 converged them, and any other method is a single point on those. This sort of step missed our check against measurements. Against 4 measured apparent activation energies, of silanes with silica's OH and of water with Al–CH₃, with zero-point terms added, r²SCAN+rVV10 was off by 0.27 eV on average (31% of their mean size), and too low in 2. On the same structures the error was 0.26 eV (30%) in HSE06-D3(BJ), 0.28 eV (33%) in rev-vdW-DF2, 0.48 eV (56%) in RPBE. Of 5 differences over 0.3 eV between those cases, r²SCAN+rVV10 had the right sign in 3, and was off by 0.45 eV (55%) on average. One reference was measured in supercritical CO₂, and one is our slope through two measured rates. No barrier of a metal precursor, or on a nitride, was checked. As a rough test of energies, one molecule's ligand exchanges in r²SCAN+rVV10 released this share of a whole cycle's measured heat, which includes the film's condensation: 72% for Al₂O₃. RPBE has no dispersion term, so can put a state that dispersion binds, as it does a large adsorbed molecule, far too high. The methods' agreement is therefore also counted without it."], "members": [{"member": "Hf", "note": "Its own record lists a doubt. Its largest rise ends at a product far above its lowest.", "r²SCAN+rVV10": 0.81, "HSE06-D3(BJ)": 0.77, "rev-vdW-DF2": 0.67, "RPBE": 0.73, "ωB97M-V": 0.88}, {"member": "Ti", "r²SCAN+rVV10": 0.29, "HSE06-D3(BJ)": 0.28, "rev-vdW-DF2": 0.27, "RPBE": 1.62, "ωB97M-V": 0.34}, {"member": "Zr", "note": "Its own record says why its value may be off, so it's left out here."}], "agreement": {"margin": 0.03, "all methods but RPBE": {"on_each_member's_sign": {"agree": 2, "disagree": 0}, "on_each_pair's_order": {"agree": 1, "disagree": 0}}, "all methods": {"on_each_member's_sign": {"agree": 2, "disagree": 0}, "on_each_pair's_order": {"agree": 0, "disagree": 1}}, "HSE06-D3(BJ) against r²SCAN+rVV10": {"on_each_member's_sign": {"agree": 2, "disagree": 0}, "on_each_pair's_order": {"agree": 1, "disagree": 0}, "mean_difference": -0.025, "mean_absolute_difference_as_percent_of_the_mean_size": 4.5, "mean_absolute_difference_in_changes_between_members_as_percent_of_their_mean_size": 5.8}, "rev-vdW-DF2 against r²SCAN+rVV10": {"on_each_member's_sign": {"agree": 2, "disagree": 0}, "on_each_pair's_order": {"agree": 1, "disagree": 0}, "mean_difference": -0.08, "mean_absolute_difference_as_percent_of_the_mean_size": 14.5, "mean_absolute_difference_in_changes_between_members_as_percent_of_their_mean_size": 23.1}, "ωB97M-V against r²SCAN+rVV10": {"on_each_member's_sign": {"agree": 2, "disagree": 0}, "on_each_pair's_order": {"agree": 1, "disagree": 0}, "mean_difference": 0.06, "mean_absolute_difference_as_percent_of_the_mean_size": 10.9, "mean_absolute_difference_in_changes_between_members_as_percent_of_their_mean_size": 3.8}, "RPBE against r²SCAN+rVV10": {"on_each_member's_sign": {"agree": 2, "disagree": 0}, "on_each_pair's_order": {"agree": 0, "disagree": 1}, "mean_difference": 0.625, "mean_absolute_difference_as_percent_of_the_mean_size": 128.2, "mean_absolute_difference_in_changes_between_members_as_percent_of_their_mean_size": 271.2}}}, {"quantity": "the saddle's energy from the gas, in eV", "methods_and_checks": ["Plane-wave PAW DFT on slabs in the DFT code, with no zero-point terms. A learned potential proposed the structures, r²SCAN+rVV10 converged them, and any other method is a single point on those. This sort of step missed our check against measurements. Against 4 measured apparent activation energies, of silanes with silica's OH and of water with Al–CH₃, with zero-point terms added, r²SCAN+rVV10 was off by 0.27 eV on average (31% of their mean size), and too low in 2. On the same structures the error was 0.26 eV (30%) in HSE06-D3(BJ), 0.28 eV (33%) in rev-vdW-DF2, 0.48 eV (56%) in RPBE. Of 5 differences over 0.3 eV between those cases, r²SCAN+rVV10 had the right sign in 3, and was off by 0.45 eV (55%) on average. One reference was measured in supercritical CO₂, and one is our slope through two measured rates. No barrier of a metal precursor, or on a nitride, was checked. As a rough test of energies, one molecule's ligand exchanges in r²SCAN+rVV10 released this share of a whole cycle's measured heat, which includes the film's condensation: 72% for Al₂O₃. RPBE has no dispersion term, so can put a state that dispersion binds, as it does a large adsorbed molecule, far too high. The methods' agreement is therefore also counted without it."], "members": [{"member": "Hf", "note": "Its own record lists a doubt. Its largest rise ends at a product far above its lowest.", "r²SCAN+rVV10": -2.1, "HSE06-D3(BJ)": -2.27, "rev-vdW-DF2": -1.68, "RPBE": 0.71, "ωB97M-V": -2.07}, {"member": "Ti", "r²SCAN+rVV10": -1.11, "HSE06-D3(BJ)": -1.26, "rev-vdW-DF2": -0.77, "RPBE": 1.62, "ωB97M-V": -0.96}, {"member": "Zr", "note": "Its own record lists a doubt. Its largest rise ends at a product far above its lowest.", "r²SCAN+rVV10": -2.1, "HSE06-D3(BJ)": -2.27, "rev-vdW-DF2": -1.7, "RPBE": 0.71, "ωB97M-V": -2.06}], "agreement": {"margin": 0.03, "all methods but RPBE": {"on_each_member's_sign": {"agree": 3, "disagree": 0}, "on_each_pair's_order": {"agree": 2, "disagree": 0, "too_close_to_tell": 1}}, "all methods": {"on_each_member's_sign": {"agree": 0, "disagree": 3}, "on_each_pair's_order": {"agree": 2, "disagree": 0, "too_close_to_tell": 1}}, "HSE06-D3(BJ) against r²SCAN+rVV10": {"on_each_member's_sign": {"agree": 3, "disagree": 0}, "on_each_pair's_order": {"agree": 2, "disagree": 0, "too_close_to_tell": 1}, "mean_difference": -0.163, "mean_absolute_difference_as_percent_of_the_mean_size": 9.2, "mean_absolute_difference_in_changes_between_members_as_percent_of_their_mean_size": 2.0}, "rev-vdW-DF2 against r²SCAN+rVV10": {"on_each_member's_sign": {"agree": 3, "disagree": 0}, "on_each_pair's_order": {"agree": 2, "disagree": 0, "too_close_to_tell": 1}, "mean_difference": 0.387, "mean_absolute_difference_as_percent_of_the_mean_size": 21.8, "mean_absolute_difference_in_changes_between_members_as_percent_of_their_mean_size": 8.1}, "ωB97M-V against r²SCAN+rVV10": {"on_each_member's_sign": {"agree": 3, "disagree": 0}, "on_each_pair's_order": {"agree": 2, "disagree": 0, "too_close_to_tell": 1}, "mean_difference": 0.0733, "mean_absolute_difference_as_percent_of_the_mean_size": 4.1, "mean_absolute_difference_in_changes_between_members_as_percent_of_their_mean_size": 12.1}, "RPBE against r²SCAN+rVV10": {"on_each_member's_sign": {"agree": 0, "disagree": 3}, "on_each_pair's_order": {"agree": 2, "disagree": 0, "too_close_to_tell": 1}, "mean_difference": 2.78, "mean_absolute_difference_as_percent_of_the_mean_size": 157.3, "mean_absolute_difference_in_changes_between_members_as_percent_of_their_mean_size": 8.1}}}, {"quantity": "the adsorption energy, in eV", "methods_and_checks": ["Plane-wave PAW DFT on slabs in the DFT code, with no zero-point terms. A learned potential proposed the structures, r²SCAN+rVV10 converged them, and any other method is a single point on those. This sort of step missed our check against measurements. Against 4 measured apparent activation energies, of silanes with silica's OH and of water with Al–CH₃, with zero-point terms added, r²SCAN+rVV10 was off by 0.27 eV on average (31% of their mean size), and too low in 2. On the same structures the error was 0.26 eV (30%) in HSE06-D3(BJ), 0.28 eV (33%) in rev-vdW-DF2, 0.48 eV (56%) in RPBE. Of 5 differences over 0.3 eV between those cases, r²SCAN+rVV10 had the right sign in 3, and was off by 0.45 eV (55%) on average. One reference was measured in supercritical CO₂, and one is our slope through two measured rates. No barrier of a metal precursor, or on a nitride, was checked. As a rough test of energies, one molecule's ligand exchanges in r²SCAN+rVV10 released this share of a whole cycle's measured heat, which includes the film's condensation: 72% for Al₂O₃. RPBE has no dispersion term, so can put a state that dispersion binds, as it does a large adsorbed molecule, far too high. The methods' agreement is therefore also counted without it."], "members": [{"member": "Hf", "note": "Its own record lists a doubt. Its largest rise ends at a product far above its lowest.", "r²SCAN+rVV10": -2.16, "HSE06-D3(BJ)": -2.35, "rev-vdW-DF2": -1.7, "RPBE": 0.73, "ωB97M-V": -2.21}, {"member": "Ti", "note": "In its adsorbed state a bond of the surface's own has already changed.", "r²SCAN+rVV10": -1.38, "HSE06-D3(BJ)": -1.54, "rev-vdW-DF2": -1.03, "RPBE": 1.08, "ωB97M-V": -1.3}, {"member": "Zr", "note": "Its own record lists a doubt. Its largest rise ends at a product far above its lowest.", "r²SCAN+rVV10": -2.16, "HSE06-D3(BJ)": -2.35, "rev-vdW-DF2": -1.72, "RPBE": 0.75, "ωB97M-V": -2.21}], "agreement": {"margin": 0.03, "all methods but RPBE": {"on_each_member's_sign": {"agree": 3, "disagree": 0}, "on_each_pair's_order": {"agree": 2, "disagree": 0, "too_close_to_tell": 1}}, "all methods": {"on_each_member's_sign": {"agree": 0, "disagree": 3}, "on_each_pair's_order": {"agree": 2, "disagree": 0, "too_close_to_tell": 1}}, "HSE06-D3(BJ) against r²SCAN+rVV10": {"on_each_member's_sign": {"agree": 3, "disagree": 0}, "on_each_pair's_order": {"agree": 2, "disagree": 0, "too_close_to_tell": 1}, "mean_difference": -0.18, "mean_absolute_difference_as_percent_of_the_mean_size": 9.5, "mean_absolute_difference_in_changes_between_members_as_percent_of_their_mean_size": 3.8}, "rev-vdW-DF2 against r²SCAN+rVV10": {"on_each_member's_sign": {"agree": 3, "disagree": 0}, "on_each_pair's_order": {"agree": 2, "disagree": 0, "too_close_to_tell": 1}, "mean_difference": 0.417, "mean_absolute_difference_as_percent_of_the_mean_size": 21.9, "mean_absolute_difference_in_changes_between_members_as_percent_of_their_mean_size": 14.1}, "ωB97M-V against r²SCAN+rVV10": {"on_each_member's_sign": {"agree": 3, "disagree": 0}, "on_each_pair's_order": {"agree": 2, "disagree": 0, "too_close_to_tell": 1}, "mean_difference": -0.00667, "mean_absolute_difference_as_percent_of_the_mean_size": 3.2, "mean_absolute_difference_in_changes_between_members_as_percent_of_their_mean_size": 16.7}, "RPBE against r²SCAN+rVV10": {"on_each_member's_sign": {"agree": 0, "disagree": 3}, "on_each_pair's_order": {"agree": 2, "disagree": 0, "too_close_to_tell": 1}, "mean_difference": 2.75, "mean_absolute_difference_as_percent_of_the_mean_size": 144.9, "mean_absolute_difference_in_changes_between_members_as_percent_of_their_mean_size": 57.7}}}, {"quantity": "the reaction energy, in eV", "methods_and_checks": ["Plane-wave PAW DFT on slabs in the DFT code, with no zero-point terms. A learned potential proposed the structures, r²SCAN+rVV10 converged them, and any other method is a single point on those. This sort of step missed our check against measurements. Against 4 measured apparent activation energies, of silanes with silica's OH and of water with Al–CH₃, with zero-point terms added, r²SCAN+rVV10 was off by 0.27 eV on average (31% of their mean size), and too low in 2. On the same structures the error was 0.26 eV (30%) in HSE06-D3(BJ), 0.28 eV (33%) in rev-vdW-DF2, 0.48 eV (56%) in RPBE. Of 5 differences over 0.3 eV between those cases, r²SCAN+rVV10 had the right sign in 3, and was off by 0.45 eV (55%) on average. One reference was measured in supercritical CO₂, and one is our slope through two measured rates. No barrier of a metal precursor, or on a nitride, was checked. As a rough test of energies, one molecule's ligand exchanges in r²SCAN+rVV10 released this share of a whole cycle's measured heat, which includes the film's condensation: 72% for Al₂O₃. RPBE has no dispersion term, so can put a state that dispersion binds, as it does a large adsorbed molecule, far too high. The methods' agreement is therefore also counted without it."], "members": [{"member": "Hf", "note": "Its own record lists a doubt. Its largest rise ends at a product far above its lowest.", "r²SCAN+rVV10": -2.42, "HSE06-D3(BJ)": -2.63, "rev-vdW-DF2": -2.02, "RPBE": -0.54, "ωB97M-V": -2.54}, {"member": "Ti", "r²SCAN+rVV10": -1.91, "HSE06-D3(BJ)": -2.17, "rev-vdW-DF2": -1.64, "RPBE": -0.31, "ωB97M-V": -1.93}, {"member": "Zr", "note": "Its own record lists a doubt. Its largest rise ends at a product far above its lowest.", "r²SCAN+rVV10": -2.39, "HSE06-D3(BJ)": -2.62, "rev-vdW-DF2": -2.02, "RPBE": -0.54, "ωB97M-V": -2.52}], "agreement": {"margin": 0.03, "all methods but RPBE": {"on_each_member's_sign": {"agree": 3, "disagree": 0}, "on_each_pair's_order": {"agree": 2, "disagree": 0, "too_close_to_tell": 1}}, "all methods": {"on_each_member's_sign": {"agree": 3, "disagree": 0}, "on_each_pair's_order": {"agree": 2, "disagree": 0, "too_close_to_tell": 1}}, "HSE06-D3(BJ) against r²SCAN+rVV10": {"on_each_member's_sign": {"agree": 3, "disagree": 0}, "on_each_pair's_order": {"agree": 2, "disagree": 0, "too_close_to_tell": 1}, "mean_difference": -0.233, "mean_absolute_difference_as_percent_of_the_mean_size": 10.4, "mean_absolute_difference_in_changes_between_members_as_percent_of_their_mean_size": 9.8}, "rev-vdW-DF2 against r²SCAN+rVV10": {"on_each_member's_sign": {"agree": 3, "disagree": 0}, "on_each_pair's_order": {"agree": 2, "disagree": 0, "too_close_to_tell": 1}, "mean_difference": 0.347, "mean_absolute_difference_as_percent_of_the_mean_size": 15.5, "mean_absolute_difference_in_changes_between_members_as_percent_of_their_mean_size": 25.5}, "ωB97M-V against r²SCAN+rVV10": {"on_each_member's_sign": {"agree": 3, "disagree": 0}, "on_each_pair's_order": {"agree": 2, "disagree": 0, "too_close_to_tell": 1}, "mean_difference": -0.09, "mean_absolute_difference_as_percent_of_the_mean_size": 4.0, "mean_absolute_difference_in_changes_between_members_as_percent_of_their_mean_size": 21.6}, "RPBE against r²SCAN+rVV10": {"on_each_member's_sign": {"agree": 3, "disagree": 0}, "on_each_pair's_order": {"agree": 2, "disagree": 0, "too_close_to_tell": 1}, "mean_difference": 1.78, "mean_absolute_difference_as_percent_of_the_mean_size": 79.3, "mean_absolute_difference_in_changes_between_members_as_percent_of_their_mean_size": 54.9}}}]}